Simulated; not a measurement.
{"formula": "MnTeO3", "space_group": "Pnma", "property": "refractive index and optical absorption", "method": {"name": "r²SCAN+U by independent particles, moved to HSE06's gap, without excitons, local fields, phonons or spin–orbit coupling", "program": "dft", "known_error": "We have no test on magnets, and in our tests on 54 other crystals with direct gaps over 1.2 eV, it missed the refractive index measured below the gap by 3% on average."}, "notes": ["In a magnet one shift for all transitions is crude, and those within an ion's own shell, which colour many such crystals, are missing. If p, d or f levels of Te form a band edge, spin–orbit coupling mixes them, which can brighten a weak or forbidden transition, though not one that parity forbids.", "The onsets share the error of HSE06's gap. In our tests on eight chalcogenides of divalent manganese, HSE06 missed the measured gap by 0.3 eV on average, and was about 1 eV too narrow in the one oxide.", "Coordinates of k are in the reciprocal axes of the conventional cell.", "The remaining notes are on the crystal's structure and ground state.", "In our tests on oxides of divalent Mn or Ni, the gap in r²SCAN with a U was mostly too narrow, by up to 1.8 eV.", "r²SCAN+U can choose the wrong magnetic order, or give one to a crystal that really has none."], "caution": "The crystal's structure or ground state is in some doubt; see the notes after the results.", "values": {"refractive_index_at_long_wavelengths": 2.14, "electronic_permittivity": 4.59, "refractive_index_at_589_nm": 2.21, "refractive_index_at_589_nm_by_polarisation": {"along a": 2.13, "along b": 2.26, "along c": 2.24}, "birefringence_at_long_wavelengths": 0.122, "birefringence_at_589_nm": 0.132, "abbe_number": 23, "onset_of_direct_absorption_at_1_per_μm_eV": 4.14, "onset_above_band_gap_eV": 0.15, "onset_of_direct_absorption_at_10_per_μm_eV": 4.4, "direct_absorption_at_589_nm_per_μm": 0, "efficiency_of_an_ideal_solar_cell_0.5_μm_thick_by_direct_absorption_percent": 0.0}, "structure": {"cell": {"a": 6.166, "b": 7.805, "c": 5.461}, "sites": [["Mn", "4a", 0, 0, 0], ["Te", "4c", 0.0051, 0.25, 0.4862], ["O", "4c", 0.4387, 0.25, 0.6748], ["O", "8d", 0.1793, 0.5711, 0.634]], "relaxed_in": "r²SCAN+U (U = 1.7 eV on Mn)", "starting_structure": "a calculated one from the Materials Cloud three-dimensional crystals database, as copied in the data set Massive Atomic Diversity"}, "ground_state": {"method": "r²SCAN+U", "program": "dft", "energy_above_hull_meV_per_atom": 38, "magnetic_order": "antiferromagnetic"}, "notes_on_the_results": {"notes": ["Every transition is moved up by 0.83 eV, which makes the least direct gap 4.12 eV, as in HSE06. The band gap in HSE06 is 3.99 eV, and without phonons nothing is absorbed between the two.", "The transition across r²SCAN+U's least direct gap, at a point near k = (0.2, 0.5, 0.5), is weak: its Kane energy 2|p|²/m is 0.32 eV, as a mean over polarisations (0.00 along a, 0.19 along b and 0.76 along c). The first transition at that point whose mean Kane energy is 1 eV or more lies 0.93 eV higher.", "The polarisations' onsets lie close together: their spread, from where one reaches 1 per μm to where all do, is 0.07 eV.", "Up to 11 eV, the mean ε₂, smoothed, has a peak of 5.9 at 7.2 eV.", "The remaining notes are on the crystal's structure and ground state.", "Learned potentials relaxed some other structures of this formula and put them higher, and DFT didn't calculate them, so one may still be lower."]}, "run_times": {"this_property": ["HSE06 single point with band energies (20 atoms, 24 k-points, bands at 7 k-points, spin-polarised): 64 s on 16 vCPUs (AMD EPYC).", "r²SCAN+U single point with independent-particle optics, 2 runs (20 atoms, 144 k-points, spin-polarised): 40 s (1 k-point for the optics, 51 empty bands) and 11 min (78 empty bands) on 16 vCPUs (AMD EPYC).", "Together these used 3.5 vCPU-hours."]}}